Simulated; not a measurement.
{"formula": "Hf4IrSi", "space_group": "P4/mcc", "property": "Bader charges", "method": {"name": "r²SCAN, with Bader's analysis of the density", "program": "our DFT code", "known_error": "In our tests on over 100 crystals, our DFT code's and VASP's mean charges of an element differed by 0.01 e in the median, and by about 0.3 e at most, in perchlorates, where our DFT code's match a calculation with all the electrons."}, "notes": ["A Bader charge is not an oxidation state: in a salt it's usually smaller, and in an alloy it also counts how the atoms share the space.", "Our own script averages the atoms' charges, and gives any maximum of the density on a bond between two like atoms of a non-metal or metalloid to those atoms.", "Electrons between the atoms, as in an electride, count as an atom's unless the density has a maximum there.", "The values leave out spin–orbit coupling."], "values": {"mean_charges_e": {"Hf": 1.0, "Ir": -2.22, "Si": -1.79}, "mean_basin_volumes_Å3": {"Hf": 17.4, "Ir": 23.9, "Si": 21.8}}, "structure": {"cell": {"a": 6.499, "c": 5.457}, "sites": [["Hf", "8m", 0.1616, 0.3353, 0], ["Ir", "2a", 0, 0, 0.25], ["Si", "2c", 0.5, 0.5, 0.25]], "relaxed_in": "r²SCAN", "starting_structure": "a calculated one from the Alexandria database"}, "ground_state": {"method": "r²SCAN", "program": "our DFT code", "energy_above_hull_meV_per_atom": 94, "magnetic_order": "none"}, "run_times": {"this_property": ["Our DFT code, r²SCAN single point with Bader charges (12 atoms, 384 k-points): 25 s on 4 vCPUs (AMD EPYC)."]}}